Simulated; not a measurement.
{"formula": "Na3Cm2(BO3)3", "space_group": "Amm2", "property": "electric field gradients and quadrupole couplings", "method": {"name": "r²SCAN", "program": "dft", "known_error": "In our tests on 74 crystals, none a known magnet or with a U, 83 quadrupole couplings lay typically 10% from the measured ones, but small ones can be far off, and in four salts with nearly degenerate d orbitals Fe's Mössbauer splittings were mostly 1.6 to 3 times too large."}, "notes": ["The gradients are for atoms at rest. Vzz is the tensor's principal value of largest size. A coupling is the size of eQVzz/h, for the isotope's tabulated quadrupole moment Q (Stone, IAEA, INDC(NDS)-0833, 2021). A site's number counts its element's sites in the structure's order.", "Spin–orbit coupling is left out, which can move the gradients at and beside Cm. In our tests it moved some heavy elements' by next to nothing, and Bi's in Bi₂Se₃ by over half.", "The gradients are those of the magnetic state, whose order, uneven filling of the orbitals or slight distortion can give a site a gradient or an asymmetry that the structure's symmetry forbids. Where it makes a site's atoms differ, the largest is given. An NQR line leaves out the hyperfine field of that order, which would split it.", "The remaining notes are on the crystal's structure and ground state.", "Nearly all the compounds of Cm from which the hull is built are copies of like elements' compounds, so a missing competing phase is likelier than usual.", "The gap in r²SCAN is typically 20 to 30% too narrow, by our tests.", "With spin–orbit coupling a gap in r²SCAN is usually too narrow, so it needn't be nearer the real one than the gap without.", "r²SCAN can choose the wrong magnetic order, or give one to a crystal that really has none."], "caution": "Some of these results are doubtful; see the notes after them.", "structure": {"cell": {"a": 5.104, "b": 11.181, "c": 7.043}, "sites": [["Na", "2a", 0, 0, 0], ["Na", "2a", 0, 0, 0.4307], ["Na", "2b", 0.5, 0, 0.6808], ["Cm", "4e", 0.5, 0.2115, 0.3123], ["B", "2b", 0.5, 0, 0.089], ["B", "4d", 0, 0.2187, 0.6361], ["O", "2b", 0.5, 0, 0.2864], ["O", "4d", 0, 0.1688, 0.2155], ["O", "4e", 0.5, 0.1063, 0.9941], ["O", "8f", 0.2348, 0.161, 0.6033]], "relaxed_in": "r²SCAN", "starting_structure": "a guess, made by putting other elements into another crystal's structure, with its cell estimated from like compounds, by learned potentials and a fit to DFT's volumes"}, "values": {"sites": {"Na1": {"Vzz_1e21_V_per_m2": -1.19, "asymmetry": 0.04, "isotope": "23Na", "quadrupole_coupling_size_MHz": 2.99, "highest_NQR_line_MHz": 1.5}, "Na2": {"Vzz_1e21_V_per_m2": -1.29, "asymmetry": 0.13, "isotope": "23Na", "quadrupole_coupling_size_MHz": 3.24, "highest_NQR_line_MHz": 1.63}, "Na3": {"Vzz_1e21_V_per_m2": -1.43, "asymmetry": 0.58, "isotope": "23Na", "quadrupole_coupling_size_MHz": 3.61, "highest_NQR_line_MHz": 1.9}, "Cm": {"Vzz_1e21_V_per_m2": null}, "B1": {"Vzz_1e21_V_per_m2": 2.51, "asymmetry": 0.08, "Vzz_axis": "along a", "isotope": "11B", "quadrupole_coupling_size_MHz": 2.47, "highest_NQR_line_MHz": 1.24}, "B2": {"Vzz_1e21_V_per_m2": 2.69, "asymmetry": 0.06, "Vzz_axis": "at 88° to its shortest bond (to O)", "isotope": "11B", "quadrupole_coupling_size_MHz": 2.64, "highest_NQR_line_MHz": 1.32}, "O1": {"Vzz_1e21_V_per_m2": 4.45, "asymmetry": 0.96, "isotope": "17O", "quadrupole_coupling_size_MHz": 2.75, "highest_NQR_line_MHz": 0.733}, "O2": {"Vzz_1e21_V_per_m2": -3.98, "asymmetry": 0.97, "isotope": "17O", "quadrupole_coupling_size_MHz": 2.47, "highest_NQR_line_MHz": 0.655}, "O3": {"Vzz_1e21_V_per_m2": -5.18, "asymmetry": 0.84, "isotope": "17O", "quadrupole_coupling_size_MHz": 3.2, "highest_NQR_line_MHz": 0.87}, "O4": {"Vzz_1e21_V_per_m2": -4.95, "asymmetry": 0.7, "isotope": "17O", "quadrupole_coupling_size_MHz": 3.07, "highest_NQR_line_MHz": 0.853}}}, "ground_state": {"method": "r²SCAN", "program": "dft", "energy_above_hull_meV_per_atom": 0, "magnetic_order": "antiferromagnetic"}, "notes_on_the_results": {"notes": ["In 10²¹ V/m², Vzz comes out as +33.9 (asymmetry 0.61) at Cm. That isn't given as a value, since the f shell may be partly filled, and this calculation can't be relied on for which of its orbitals are filled.", "By Löwdin's projections, B1's p orbital along the axis of Vzz holds 0.61 electrons, and the two across it 0.66 each on average; B2's p orbital along the axis of Vzz holds 0.57 electrons, and the two across it 0.65 each on average. These counts move charge from anions to cations, so they compare only between sites with like neighbours, and to about 0.03 electron. In our tests an imbalance of under 0.2 electron followed the gradient poorly.", "Where the asymmetry is near 1, Vzz's sign and axis say little."]}, "run_times": {"this_property": ["r²SCAN single point with electric field gradients (17 atoms, 192 k-points, spin-polarised): 51 s on 16 vCPUs (Intel Xeon).", "r²SCAN single point (17 atoms, 192 k-points, spin-polarised): 54 s on 16 vCPUs (Intel Xeon).", "Together these used 28 vCPU-minutes."]}}